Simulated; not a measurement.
{"formula": "Ho2O2(SO4)", "space_group": "C2/c", "property": "Seebeck coefficient against doping and temperature", "of": {"carriers": "electrons"}, "method": {"name": "Boltzmann equation at a constant relaxation time, on HSE06's bands without spin–orbit coupling, as our own script fitted them to its levels and r²SCAN's", "program": "Our DFT code and BoltzTraP2 26.3.1", "known_error": "In our only tests with gaps over 1 eV in r²SCAN, on three oxides and TiCoSb, whose gaps reach 2.2 eV, it fell short of all 14 measured coefficients, typically by a third. Those tests were with spin–orbit coupling."}, "notes": ["BoltzTraP2 interpolated the bands from 314 k-points that symmetry leaves distinct, and misses further points near the edges by about 2 meV.", "Each mass is that of one parabolic band with as many electrons and the same conductivity or Seebeck coefficient.", "The values without an axis are for grains of all orientations side by side. In so low a symmetry the axes are the conductivity's principal ones, which are found anew at each doping and temperature.", "While one sign of carrier conducts, the coefficient depends on how the relaxation time changes with energy, and not on its length. The second set of values has scattering in proportion to the density of states, which in doped crystals missed measurements by more, nearly always falling short, and sometimes had the wrong sign.", "The highest power factor is sought among the dopings of 10¹⁷ to 10²¹ per cm³ that give the coefficient the carriers' own sign, and leave the Fermi level within 0.5 eV of the gap.", "Doping only moves the Fermi level in the static crystal's bands, which is crude at 10²¹ per cm³. Phonon drag and polarons are left out, and whether the crystal can be so doped or so heated isn't calculated.", "The remaining notes are on the crystal's structure and ground state.", "Ho is calculated as trivalent, with its 4f electrons held in the core, so their moment and levels are left out. Its PAW file is pslibrary's, regenerated with an added f projector that was set by agreement with VASP.", "The gap in r²SCAN is usually too narrow, but the 4f levels that are left out, above all Pr's and Tb's, can really lie inside a wide gap, and make the real one narrower still."], "caution": "Some of these results are doubtful; see the notes after them.", "structure": {"cell": {"a": 13.266, "b": 4.13, "c": 7.959, "beta": 108.04}, "sites": [["Ho", "8f", 0.1718, 0.0098, 0.0847], ["S", "4e", 0, 0.4449, 0.25], ["O", "8f", 0.0003, 0.2313, 0.4007], ["O", "8f", 0.0957, 0.3537, 0.7989], ["O", "8f", 0.245, 0.4801, 0.6229]], "relaxed_in": "r²SCAN", "starting_structure": "a calculated one from the Open Quantum Materials Database"}, "values": {"net_doping_per_cm3": [1e+18, 1e+19, 1e+20, 1e+21], "seebeck_coefficient_microvolt_per_K": {"300 K": [-508, -312, -136, -36], "600 K": [-604, -407, -218, -68], "900 K": [-659, -461, -267, -97]}, "seebeck_coefficient_with_scattering_by_density_of_states_microvolt_per_K": {"300 K": [-453, -259, -90, -24], "600 K": [-544, -347, -161, -36], "900 K": [-599, -402, -210, -50]}, "seebeck_coefficient_by_axis_microvolt_per_K": {"best conducting": {"300 K": [-509, -313, -138, -37], "600 K": [-608, -410, -221, -66], "900 K": [-660, -462, -268, -89]}, "second": {"300 K": [-509, -313, -138, -36], "600 K": [-607, -410, -220, -66], "900 K": [-660, -462, -268, -94]}, "third": {"300 K": [-498, -302, -119, -30], "600 K": [-576, -379, -187, -94], "900 K": [-648, -450, -261, -157]}}, "conductivity_over_relaxation_time_1e18_per_ohm_m_s": {"300 K": [0.029, 0.29, 2.8, 22], "600 K": [0.026, 0.26, 2.6, 21], "900 K": [0.024, 0.24, 2.3, 18]}, "conductivity_over_relaxation_time_by_axis_1e18_per_ohm_m_s": {"best conducting": {"300 K": [0.043, 0.43, 4.2, 36], "600 K": [0.041, 0.41, 4.0, 34], "900 K": [0.037, 0.37, 3.6, 29]}, "second": {"300 K": [0.032, 0.32, 3.1, 26], "600 K": [0.03, 0.3, 3.0, 25], "900 K": [0.027, 0.27, 2.7, 22]}, "third": {"300 K": [0.01, 0.1, 0.93, 3.6], "600 K": [0.008, 0.08, 0.73, 4.1], "900 K": [0.0065, 0.064, 0.61, 4.5]}}, "fermi_level_above_the_conduction_band_bottom_eV": {"300 K": [-0.09, -0.03, 0.06, 0.27], "600 K": [-0.23, -0.11, 0.02, 0.26], "900 K": [-0.4, -0.23, -0.04, 0.23]}, "conductivity_mass_in_electron_masses": {"300 K": [0.98, 0.99, 1.0, 1.3], "600 K": [1.1, 1.1, 1.1, 1.4], "900 K": [1.2, 1.2, 1.2, 1.5]}, "seebeck_mass_in_electron_masses": {"300 K": [1.1, 1.1, 1.1, 1.2], "600 K": [1.2, 1.2, 1.2, 1.2], "900 K": [1.2, 1.2, 1.2, 1.2]}, "highest_power_factor_over_relaxation_time_1e10_W_per_m_K2_s": {"300 K": 5.1, "600 K": 14, "900 K": 22}, "doping_at_that_power_factor_per_cm3": {"300 K": 1e+20, "600 K": 3e+20, "900 K": 4e+20}, "seebeck_coefficient_at_that_power_factor_microvolt_per_K": {"300 K": -127, "600 K": -141, "900 K": -160}, "gap_of_these_bands_eV": 7.14}, "ground_state": {"method": "r²SCAN", "program": "our DFT code", "energy_above_hull_meV_per_atom": 0, "magnetic_order_without_4f_moments": "none"}, "notes_on_the_results": {"notes": ["The bands are r²SCAN's, corrected by a fit to HSE06's own levels at 60 k-points. Near the edges the fit misses a point that is left out of it by about 2 meV, on average.", "The bands have a gap of 7.14 eV, against a gap of 6.08 eV in r²SCAN. The 4f electrons of Ho are held in the core. That leaves out their moments, which would scatter the carriers, and their levels, which may lie in the gap and trap them.", "Within 0.3 eV of their bottom, the conduction bands have minima at Γ (one valley).", "These bands leave out spin–orbit coupling, which our DFT code can't give with the PAW files that we made to hold 4f in the core. It would change the coefficient wherever it splits or moves a band's edge. In VASP's r²SCAN, the bands have a gap of 6.07 eV with it, and a gap of 6.09 eV without."]}, "run_times": {"this_property": ["Our DFT code, r²SCAN single point with band energies, 3 runs (18 atoms, 60 k-points): from 13 s (bands at 58 k-points) to 28 s (bands at 149 k-points) on 16 vCPUs (Intel Xeon), summing to 64 s.", "Our DFT code, r²SCAN single point with band energies, 2 runs (18 atoms, 60 k-points): 14 s (bands at 12 k-points) and 16 s (bands at 11 k-points) on 4 vCPUs (Intel Xeon).", "Gaussian-process model of a hybrid's correction to the bands, 3 runs: 2 to 3 s each on 4 vCPUs (AMD EPYC), summing to 7 s.", "Our DFT code, HSE06 single point with band energies, 2 runs (18 atoms, 30 k-points, light settings): 2.4 min (bands at 20 k-points) and 8.0 min (bands at 28 k-points) on 16 vCPUs.", "BoltzTraP2, band interpolation and Boltzmann transport (18 atoms, 14 bands, 314 irreducible k-points): 4 s on 4 vCPUs (AMD EPYC).", "BoltzTraP2, band interpolation and search for valleys (18 atoms, 14 bands, 314 irreducible k-points): 2 s on 4 vCPUs (AMD EPYC).", "Together these used 3.1 vCPU-hours."]}}